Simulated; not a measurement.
{"formula": "ZrZn2", "space_group": "P6/mmm", "property": "electric field gradients and quadrupole couplings", "method": {"name": "r²SCAN", "program": "dft", "known_error": "In our tests on 74 crystals, 83 quadrupole couplings of various elements lay typically 10% from the measured ones, and within 25% four times in five, though small ones can be far off."}, "notes": ["The gradients are for atoms at rest. Vzz is the tensor's principal value of largest size. A coupling is the size of eQVzz/h, for the isotope's tabulated quadrupole moment Q (Stone, IAEA, INDC(NDS)-0833, 2021)."], "caution": "Some of these results are doubtful; see the notes after them.", "values": {"sites": {"Zr": {"Vzz_1e21_V_per_m2": -11.9, "asymmetry": 0.0, "isotope": "91Zr", "quadrupole_coupling_size_MHz": 50.7, "highest_NQR_line_MHz": 15.2}, "Zn": {"Vzz_1e21_V_per_m2": 5.42, "asymmetry": 0.0, "Vzz_axis": "along c", "isotope": "67Zn", "quadrupole_coupling_size_MHz": 16.0, "highest_NQR_line_MHz": 4.8}}}, "structure": {"cell": {"a": 4.276, "c": 3.225}, "sites": [["Zr", "1a", 0, 0, 0], ["Zn", "2d", "1/3", "2/3", 0.5]], "relaxed_in": "r²SCAN", "starting_structure": "a calculated one from the Alexandria database"}, "ground_state": {"method": "r²SCAN", "program": "dft", "energy_above_hull_meV_per_atom": 23, "magnetic_order": "none"}, "notes_on_the_results": {"notes": ["At Zr, a coarser mesh of k-points may change the gradient by up to a quarter, or by 0.04 × 10²¹ V/m² where it is small.", "The remaining notes are on the crystal's structure and ground state.", "The crystal lies 23 meV per atom above another structure of this formula, a measured one (COD 1540924) in space group Fd-3m."]}, "run_times": {"this_property": ["r²SCAN single point with electric field gradients (3 atoms, 23,660 k-points): 7 s on 16 vCPUs (AMD EPYC).", "r²SCAN single point with electric field gradients (3 atoms, 9,025 k-points): 21 s on 4 vCPUs (Intel Xeon).", "Together these used 3.3 vCPU-minutes."]}}